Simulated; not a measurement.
{"title": "HCl breaking the last Si–O back bond of (*O)SiF₃, with NH₃ as the proton's relay, on α-cristobalite SiO₂(101) with 4.9 single silanols per nm² (after 2 HF)", "sort": "cleavage of the last back bond", "process": "chemical etching, by neutral molecules or atoms in a vacuum, with no ions, light or solvent", "equation": "(*O)SiF₃ + HCl(g) + NH₃(g) → *OH + NH₃(g) + SiClF₃(g)", "notation": "A star marks an atom that is bound to the rest of the solid, a dot a dangling bond, and (g) one molecule or atom in the gas.", "surface": "α-cristobalite SiO₂(101) with 4.9 single silanols per nm². On the reacting Si atom, F took the place of OH. The surface had already been through (*O)₃SiF + HF(g) → (*O)₂SiF₂ + *OH. Then came (*O)₂SiF₂ + HF(g) → (*O)SiF₃ + *OH. Each earlier step gave the lowest such product that a search found, whatever its barrier.", "molecules": ["HCl, hydrogen chloride", "NH₃, ammonia"], "series": [{"series": "A molecule breaks one of a surface atom's bonds (the proton's relay: NH₃; the surface: α-cristobalite SiO₂(101) with 4.9 single silanols per nm²; the site: 1; the bond: to *O (a back bond); the atom's end groups: F₃; the atom's bonds to the solid: 1; the earlier steps: 2 × HF)", "what_changes": "the etchant", "here": "HCl"}, {"series": "A molecule breaks one of a surface atom's bonds (the etchant: HCl; the surface: α-cristobalite SiO₂(101) with 4.9 single silanols per nm²; the site: 1; the bond: to *O (a back bond); the atom's end groups: F₃; the atom's bonds to the solid: 1; the earlier steps: 2 × HF)", "what_changes": "the proton's relay", "here": "NH₃"}, {"series": "A molecule breaks one of a surface atom's bonds (the etchant: HCl; the proton's relay: NH₃; the atom's end groups: F₃; the atom's bonds to the solid: 1; the earlier steps: 2 × HF; the kind of bond: one to the solid)", "what_changes": "the surface and its site", "here": "α-cristobalite SiO₂(101) with 4.9 single silanols per nm²; site 1; (*O)SiF₃; bond to *O (a back bond)"}, {"series": "A molecule breaks one of a surface atom's bonds (the etchant: HCl; the proton's relay: NH₃; the surface: α-cristobalite SiO₂(101) with 4.9 single silanols per nm²; the site: 1; the atom's end groups at first: F; the kind of bond: one to the solid; the earlier steps' gas: HF)", "what_changes": "the number of earlier steps on that atom", "here": "2, (*O)SiF₃, bond to *O (a back bond)"}], "method": {"slab": "The slab was cut from the bulk crystal, with two sheets of tetrahedra. Its lowest layers are held at the bulk's places, and their cut bonds are capped with H. Its top was annealed with the learned potential PET-MAD-S 1.6, and r²SCAN+rVV10 then chose among several forms. For this record DFT relaxed all but the 40 held atoms of the slab's 115 (Si₃₂H₁₇O₆₃F₃), in a periodic cell of 12.86 by 12.86 Å at 99° (1.63 nm²) that is 25 Å high. The cell's sides and the held atoms' places were set beforehand, with our DFT code, another plane-wave PAW code.", "dft": "Plane-wave PAW DFT in VASP 6.6.1, with a cutoff of 500 eV, the Γ point alone, Gaussian smearing of 0.01 eV and a dipole correction. Each gas is one molecule in a box, at the same cutoff. The PAW datasets are VASP's Cl_h, F_GW_new, H_GW, N_GW_new, O_GW_new and Si, whose projectors are applied in real space on slabs. Structures were converged on r²SCAN+rVV10's own forces, to 0.03 eV/Å unless a doubt says otherwise, by our optimiser, in which a learned potential only chooses the next point. Each energy is then a single point from a fresh start, with its total moment held at a whole number. Where a closed shell on a slab had orbitals that polarise easily, or a narrow gap, a start with opposed moments was tried too, and a triplet if that won, if the gap was narrow or, in r²SCAN+rVV10, if one atom had filled and empty levels close together. A molecule with a small gap was tried at other total moments. Other methods began from r²SCAN+rVV10's moments, and on a slab kept an open shell's total. The lowest state is given, and that search can miss a lower one. The values in HSE06-D3(BJ), rev-vdW-DF2 and RPBE are such single points on r²SCAN+rVV10's structures, and not those methods' own minima or saddles. RPBE has no dispersion term, so can put a state that dispersion binds, as it does a large adsorbed molecule, far too high. Short launches in RPBE start each run, seed its spins, and print the charges of r²SCAN+rVV10's orbitals, which they then hold still. Their energies and forces, of which VASP can warn, aren't used. HSE06's exact exchange is on VASP's coarser grid (PRECFOCK = Fast), which by an estimate puts about 1% of such cases off by 0.02 to 0.05 eV, or over 10% of a small value.", "search": "Paths were searched with the potential PET-MAD (PET-MAD-S 1.6, learned from r²SCAN without spin), with D3(BJ) added. From 1 choice of reacting atoms it relaxed 216 poses with the bonds half made, tried to climb from 29 of them to saddles, and drove the bonds from 42 other starts, and found 12 paths, repeats included. 7 of the lowest paths were then tried in DFT. The record gives one that runs downhill from the gas if there is one, and otherwise the lowest, preferring those without side reactions. Each saddle has a negative curvature in DFT, and was followed down on both sides. A lower path, or another reaction altogether, may exist. Any barrier between the gas and the path's start wasn't searched for in DFT. Beside those counts, a second search from 40 new starts, with another learned potential, offered DFT two further paths. The lowest product was also sought by a second search, from new starts. Adsorbed forms were then sought again, by 236 relaxations on PET-MAD, this time also keeping those in which a proton passes to a base. DFT relaxed 3 of the new forms, which gave the adsorbed complex.", "clusters": "A value “on a cluster” is the slab's in HSE06-D3(BJ), plus the named method's less HSE06-D3(BJ)'s on H11ClF3NO2Si3, which is cut from each structure around the reacting atoms, with H on its 6 cut bonds. A gas is its own cluster. Those runs are PySCF's, all-electron and scalar-relativistic (X2C), with density fitting and no counterpoise correction. The functionals are in x2c-TZVPPall with added diffuse functions, and the VV10 and rVV10 terms are evaluated on densities that were converged without them. CCSD(T) is on restricted Hartree–Fock orbitals in x2c-TZVPPall, with a frozen core, and without the empty natural orbitals that MP2 and HSE06 hardly fill. MP2 adds those orbitals and the step to x2c-QZVPPall with diffuse functions, without extrapolating. Whatever the cluster leaves out, such as most of a molecule's binding by dispersion, stays the hybrid's. As a test of the cut, the change from r²SCAN+rVV10 to HSE06-D3(BJ) in the reaction energy differs by 0.06 eV between cluster and slab, or 11% of that value. In six steps of deposition, ωB97M-V's values on a cluster lay a mean 0.07 eV (6%) from its values on the whole slab in our DFT code, mostly binding more, and 0.19 eV (25%) for one adsorption.", "zero_point_terms": "They are harmonic, from the vibrations of 12 atoms at and around the reacting bonds, with all the others held. DFT's are from central differences of 0.03 Å, which soften the turning of an X–H, so that a free H₂'s or HF's reads up to about 200i cm⁻¹. "}, "known_errors": ["Where 17 saddles from the same search were set against experiments, mostly for small molecules on silicon and metals, r²SCAN+rVV10's energy from the gas was off by 0.38 eV on average (70% of their mean size), and too low in 16. Against seven measured activation energies of eliminations from silanes, halodisilanes and germanes in the gas, r²SCAN+rVV10 with zero-point terms was off by 0.18 eV on average (8%), and missed our mark on the changes between like reactions (0.28 eV off, or about 100% of their mean size). On those molecules ωB97M-V (7%) and CCSD(T) (5%) met our marks. The highest step of one atom's removal didn't predict the measured activation energies of eight whole etches of Si and SiO₂, and missed our mark. Three of those, all by halogens or their atoms, had a stage for which no path to a stable product was found, and the other five were off by 0.8 eV on average (about 80%). These checks, and any counts of repeated searches, are from calculations in our DFT code, another code. The quickest 26 of 28 steps that were searched afresh in both codes had the same sort of outcome, though in one a search found only a part of the path. Their r²SCAN+rVV10 barriers and other energies differed by a mean 0.018 eV (under 2%), and by at most 0.05 eV but for two reaction energies (0.13 and 0.28 eV), whose searches probably found different products. The other 2 weren't compared.", "In a random 44 steps with a whole barrier, a harder search from another seed moved that by a mean 0.04 eV (3%), and lowered no highest saddle by over 0.05 eV, but in two it found only a barrier 0.3 or 0.5 eV (5 or 48%) higher. Of eight with a partial or stray path, it lowered one by 1.05 eV (75% of those barriers' mean). Of 11 with no barrier, it gave a saddle in one. ", "Energies are electronic ones, extrapolated to no smearing, with no zero-point, thermal or entropy terms and no spin–orbit coupling. They hold for this slab and coverage, and the slab's size wasn't varied for this case.", "A lower adsorbed form may still lie nearby. ", "A surface that earlier steps prepared may not be in its lowest form. "], "doubts": ["Some of these results are doubtful; see the notes after them."], "reacting_bonds": {"mechanism_searched": "The reacting Si atom gains Cl, and the O atom from which it parts gains H. The proton goes by way of NH₃, which takes it and gives up one of its own.", "site_and_mechanism": "by a relay", "bonds_to_form": ["Si81–Cl116", "N118–H117", "O85–H119"], "bonds_to_break": ["Cl116–H117", "N118–H119", "Si81–O85"]}, "outcome": "Two saddles were found on the path. The step's largest rise is from the adsorbed complex to the products apart.", "values": [{"quantity": "barrier, for a later part of the step", "definition": "The energy of saddle 2 less that of the adsorbed complex. It's the path's largest rise from a minimum to a later saddle. The path itself starts 0.10 eV above the latter, and no barrier between those two was calculated. Each method takes its own largest such value, among the sound states that it calculated, so in RPBE it's from the adsorbed complex to saddle 1.", "eV": {"r²SCAN+rVV10": 1.56, "CCSD(T) on a cluster": 1.66, "HSE06-D3(BJ)": 1.62, "rev-vdW-DF2": 1.53, "RPBE": 1.88, "ωB97M-V on a cluster": 1.56}, "agreement": "The slab's 3 methods with dispersion span 0.09 eV, or 6% of r²SCAN+rVV10's value.", "zero_point_term_to_add_eV": {"r²SCAN+rVV10": -0.1}}, {"quantity": "saddle's energy from the gas, for a later part of the step", "definition": "The energy of saddle 2 less that of the reactants apart. It's negative where the saddle lies below the gas's level. Each method takes its own largest such value, among the sound states that it calculated, so in RPBE it's from the reactants apart to saddle 1.", "eV": {"r²SCAN+rVV10": -0.5, "CCSD(T) on a cluster": -0.12, "HSE06-D3(BJ)": -0.35, "rev-vdW-DF2": -0.39, "RPBE": 0.84, "ωB97M-V on a cluster": -0.31}, "agreement": "The slab's 3 methods with dispersion agree on the sign, and span 0.15 eV, or 30% of r²SCAN+rVV10's value. RPBE, without dispersion, has the opposite sign to r²SCAN+rVV10.", "zero_point_term_to_add_eV": {"r²SCAN+rVV10": 0.2}}, {"quantity": "reverse barrier, for a part of the step", "definition": "The energy of saddle 1 less that of intermediate 1. It's the largest such rise on the way back from the path's end. Each method takes its own largest such value, among the sound states that it calculated, so in RPBE it's from the path's end to saddle 1.", "eV": {"r²SCAN+rVV10": 0.5, "CCSD(T) on a cluster": 0.5, "HSE06-D3(BJ)": 0.47, "rev-vdW-DF2": 0.47, "RPBE": 0.82, "ωB97M-V on a cluster": 0.5}, "agreement": "The slab's 3 methods with dispersion span 0.03 eV, or 6% of r²SCAN+rVV10's value.", "zero_point_term_to_add_eV": {"r²SCAN+rVV10": -0.04}}, {"quantity": "largest rise", "definition": "Each method's own largest rise from one state to a later one, between the reactants and the products, among the states that it calculated. In r²SCAN+rVV10 it's from the adsorbed complex to the products apart. In r²SCAN+rVV10 its surface after the step lies 0.19 eV above the lowest product found, so a better way to the gas may need up to that much less.", "eV": {"r²SCAN+rVV10": 2.61, "CCSD(T) on a cluster": 2.45, "HSE06-D3(BJ)": 2.54, "rev-vdW-DF2": 2.41, "RPBE": 1.88, "ωB97M-V on a cluster": 2.49}, "agreement": "The slab's 3 methods with dispersion span 0.20 eV, or 8% of r²SCAN+rVV10's value.", "zero_point_term_to_add_eV": {"r²SCAN+rVV10": -0.19}}, {"quantity": "adsorption energy", "definition": "The energy of the adsorbed complex less that of the reactants apart. It's negative where the gas binds, and includes a proton's move to a base. Only places near the reacting sites were searched.", "eV": {"r²SCAN+rVV10": -2.05, "CCSD(T) on a cluster": -1.78, "HSE06-D3(BJ)": -1.98, "rev-vdW-DF2": -1.92, "RPBE": -1.04, "ωB97M-V on a cluster": -1.87}, "agreement": "The slab's 3 methods with dispersion agree on the sign, and span 0.13 eV, or 6% of r²SCAN+rVV10's value. RPBE, without dispersion, has the same sign as r²SCAN+rVV10.", "zero_point_term_to_add_eV": {"r²SCAN+rVV10": 0.3}}, {"quantity": "reaction energy", "definition": "The energy of the products apart less that of the reactants apart. It's negative where the step releases energy. The surface after was relaxed from this path's end, and may not be in its lowest form.", "eV": {"r²SCAN+rVV10": 0.55, "CCSD(T) on a cluster": 0.67, "HSE06-D3(BJ)": 0.56, "rev-vdW-DF2": 0.49, "RPBE": 0.17, "ωB97M-V on a cluster": 0.61}, "agreement": "The slab's 3 methods with dispersion agree on the sign, and span 0.07 eV, or 13% of r²SCAN+rVV10's value. RPBE, without dispersion, has the same sign as r²SCAN+rVV10.", "zero_point_term_to_add_eV": {"r²SCAN+rVV10": 0.1}}, {"quantity": "reaction energy to the lowest product found", "definition": "The same equation's energy, to the lowest product of a separate search over sites and conformers, which a learned potential proposed and DFT relaxed. No path to that product was calculated. This case's series take this value. Its route or site: by a relay. In it O85 is bonded to H119 and Si61; H119 is bonded to O85.", "eV": {"r²SCAN+rVV10": 0.36, "HSE06-D3(BJ)": 0.38, "rev-vdW-DF2": 0.3, "RPBE": -0.05}, "agreement": "The slab's 3 methods with dispersion agree on the sign, and span 0.08 eV, or 22% of r²SCAN+rVV10's value. RPBE, without dispersion, has the opposite sign to r²SCAN+rVV10."}, {"quantity": "reaction energy before anything leaves", "definition": "The energy of the path's end less that of the reactants apart.", "eV": {"r²SCAN+rVV10": -0.66, "CCSD(T) on a cluster": -0.39, "HSE06-D3(BJ)": -0.57, "rev-vdW-DF2": -0.59, "RPBE": 0.02, "ωB97M-V on a cluster": -0.49}, "agreement": "The slab's 3 methods with dispersion agree on the sign, and span 0.09 eV, or 14% of r²SCAN+rVV10's value.", "zero_point_term_to_add_eV": {"r²SCAN+rVV10": 0.21}}, {"quantity": "desorption energy of what leaves", "definition": "The energy of the products apart less that of the path's end. It includes the surface's relaxation afterwards, and no barrier to it was searched for. In r²SCAN+rVV10 its surface after the step lies 0.19 eV above the lowest product found, so a better way to the gas may need up to that much less.", "eV": {"r²SCAN+rVV10": 1.21, "CCSD(T) on a cluster": 1.06, "HSE06-D3(BJ)": 1.14, "rev-vdW-DF2": 1.08, "RPBE": 0.15, "ωB97M-V on a cluster": 1.1}, "agreement": "The slab's 3 methods with dispersion agree on the sign, and span 0.13 eV, or 11% of r²SCAN+rVV10's value. RPBE, without dispersion, has the same sign as r²SCAN+rVV10.", "zero_point_term_to_add_eV": {"r²SCAN+rVV10": -0.11}}], "rate_constants": {"about": "log₁₀ of rates in s⁻¹ over one saddle at one site, by harmonic transition-state theory. Each takes its method's energies, and r²SCAN+rVV10's quantum vibrations of the atoms that the zero-point terms cover, with those under 50 cm⁻¹ raised to that. The spread is that of the methods with dispersion. It isn't the whole error, since tunnelling, other paths, anharmonic motion and the other atoms' entropy are left out. None is given where a barrier is too low for the theory, or from a molecule that the method binds by under 3kT. They haven't been checked against measurements, and aren't rates of growth or etching.", "tables": [{"of": "From the adsorbed complex over saddle 2. That saddle is only a later part's, and an earlier one may lie higher. The products lie above this saddle, so the whole step can be far slower. In RPBE another of the path's rises is larger, so there the step can be slower than this.", "rates": [{"celsius": 25, "log10_per_second": {"r²SCAN+rVV10": -12.4, "CCSD(T) on a cluster": -14.2, "HSE06-D3(BJ)": -13.5, "rev-vdW-DF2": -11.9, "RPBE": -14.7, "ωB97M-V on a cluster": -12.5}, "spread_in_decades": 2.3}, {"celsius": 250, "log10_per_second": {"r²SCAN+rVV10": -1.8, "CCSD(T) on a cluster": -2.8, "HSE06-D3(BJ)": -2.4, "rev-vdW-DF2": -1.5, "RPBE": -3.1, "ωB97M-V on a cluster": -1.9}, "spread_in_decades": 1.3}, {"celsius": 600, "log10_per_second": {"r²SCAN+rVV10": 3.9, "CCSD(T) on a cluster": 3.3, "HSE06-D3(BJ)": 3.5, "rev-vdW-DF2": 4.1, "RPBE": 3.1, "ωB97M-V on a cluster": 3.9}, "spread_in_decades": 0.8}]}, {"of": "Backwards from intermediate 1 over saddle 1. The molecule can desorb instead, so this doesn't rank gases by how readily they react. That saddle is only a later part's, and an earlier one may lie higher.", "rates": [{"celsius": 25, "log10_per_second": {"r²SCAN+rVV10": 5.2, "CCSD(T) on a cluster": 5.3, "HSE06-D3(BJ)": 5.8, "rev-vdW-DF2": 5.7, "RPBE": null, "ωB97M-V on a cluster": 5.2}, "spread_in_decades": 0.6}, {"celsius": 250, "log10_per_second": {"r²SCAN+rVV10": 8.7, "CCSD(T) on a cluster": 8.7, "HSE06-D3(BJ)": 9.0, "rev-vdW-DF2": 9.0, "RPBE": null, "ωB97M-V on a cluster": 8.7}, "spread_in_decades": 0.3}, {"celsius": 600, "log10_per_second": {"r²SCAN+rVV10": 10.5, "CCSD(T) on a cluster": 10.6, "HSE06-D3(BJ)": 10.7, "rev-vdW-DF2": 10.7, "RPBE": null, "ωB97M-V on a cluster": 10.5}, "spread_in_decades": 0.2}]}]}, "notes": ["In the adsorbed complex a proton is already shared or has passed to a base, and no other bond has changed. That is the lowest state found before the highest saddle.", "Where two minima follow each other on the path, the saddle between them wasn't located. They can differ in conformation or in bonding."], "states": {"about": "All of these are r²SCAN+rVV10's, unless a key names another method. An atom's number is its place in the cell, and a bonded neighbour is any atom within about 1.3 times the sum of the covalent radii, which at a saddle can be a mere contact. Energies count from the surface before the step, with any arriving gas far away. An imaginary wavenumber is from DFT's curvature along a direction that the optimiser's model gave, so its size is roughly a lower limit. Stiff vibrations are the harmonic ones above 1300 cm⁻¹, of the atoms around the reacting bonds alone. A slab's gap and edges are those of the whole thin slab at its k-points, surface states and underside included, so they aren't the material's own. Where a molecule has no bound empty level, its LUMO is a state of its box. The dipole is the whole cell's, and is positive where its positive end is on top. Bader's charges are from VASP's smooth valence density, in basins that critic2 found, and in tests lay up to 0.23 e from those of our DFT code (about 6% of Si's, and 10% of H's). ", "in_order": [{"state": "the surface before the step", "is": "a minimum", "lengths_Å": {"Si81–O85": 1.59}, "bonded_neighbours_Å": {"Si81": "F111 1.57, F114 1.57, F112 1.57, O85 1.59", "O85": "Si81 1.59, Si61 1.62"}, "bader_charges_e": {"Si81": 3.28, "O85": -1.62}, "gap_eV": {"r²SCAN+rVV10": 6.63, "HSE06-D3(BJ)": 7.73}, "band_edges_from_the_vacuum_eV": {"r²SCAN+rVV10": {"highest_filled": -8.26, "lowest_empty": -1.62}, "HSE06-D3(BJ)": {"highest_filled": -9.2, "lowest_empty": -1.47}}, "dipole_e_Å": -0.17, "angles_deg": {"Si81–O85–Si61": 147}}, {"state": "the first arriving gas", "is": "a molecule of HCl", "lengths_Å": {"Cl116–H117": 1.28}, "stiff_vibrations_per_cm": [2979], "bonded_neighbours_Å": {"Cl116": "H117 1.28", "H117": "Cl116 1.28"}, "bader_charges_e": {"Cl116": -0.3, "H117": 0.3}, "homo_lumo_gap_eV": {"r²SCAN+rVV10": 7.79, "HSE06-D3(BJ)": 8.3}}, {"state": "the second arriving gas", "is": "a molecule of NH₃", "lengths_Å": {"N118–H119": 1.01}, "stiff_vibrations_per_cm": [1663, 1665, 3449, 3570, 3574], "bonded_neighbours_Å": {"N118": "H120 1.01, H119 1.01, H121 1.01", "H119": "N118 1.01"}, "bader_charges_e": {"N118": -1.23, "H119": 0.41}, "homo_lumo_gap_eV": {"r²SCAN+rVV10": 6.21, "HSE06-D3(BJ)": 6.75}}, {"state": "the adsorbed complex", "is": "a minimum off the path, the lowest that was found before the step's heavy atoms react, which may lie at another site", "energy_eV": -2.05, "lengths_Å": {"N118–H117": 1.04, "Cl116–H117": 2.2, "N118–H119": 1.03, "Cl116–H104": 2.0, "Cl116–H108": 2.06}, "bonded_neighbours_Å": {"H104": "O100 0.99", "H108": "O105 0.99", "Cl116": "none", "H117": "N118 1.04", "N118": "H121 1.02, H119 1.03, H120 1.04, H117 1.04", "H119": "N118 1.03"}, "bader_charges_e": {"H104": 0.68, "H108": 0.65, "Cl116": -0.74, "H117": 0.56, "N118": -1.32, "H119": 0.55, "sum over the atoms from the gas": 0.12}, "gap_eV": {"r²SCAN+rVV10": 5.69, "HSE06-D3(BJ)": 6.42}, "dipole_e_Å": -0.15}, {"state": "the path's start", "is": "a minimum", "energy_eV": -1.95, "lengths_Å": {"Si81–Cl116": 6.11, "N118–H117": 1.05, "O85–H119": 4.6, "Cl116–H117": 2.13, "N118–H119": 1.03, "Si81–O85": 1.58}, "bonded_neighbours_Å": {"Si81": "F111 1.56, F114 1.56, F112 1.59, O85 1.58", "O85": "Si81 1.58, Si61 1.62", "Cl116": "none", "H117": "N118 1.05", "N118": "H120 1.02, H121 1.02, H119 1.03, H117 1.05", "H119": "N118 1.03"}, "bader_charges_e": {"Si81": 3.28, "O85": -1.62, "Cl116": -0.75, "H117": 0.55, "N118": -1.33, "H119": 0.58, "sum over the atoms from the gas": 0.12}, "gap_eV": {"r²SCAN+rVV10": 5.74, "HSE06-D3(BJ)": 6.43}, "dipole_e_Å": 0.1}, {"state": "saddle 1", "is": "a saddle", "energy_eV": -0.59, "lengths_Å": {"Si81–Cl116": 3.22, "N118–H117": 1.1, "O85–H119": 2.73, "Cl116–H117": 1.84, "N118–H119": 1.02, "Si81–O85": 1.74}, "angles_deg": {"H117–Cl116–Si81": 78, "O85–Si81–Cl116": 77, "Cl116–H117–N118": 173, "H119–N118–H117": 107, "N118–H119–O85": 110, "Si81–O85–H119": 111}, "bonded_neighbours_Å": {"Si81": "F112 1.59, F114 1.62, F111 1.68, O85 1.74, O78 1.78", "O85": "Si61 1.61, Si81 1.74", "Cl116": "none", "H117": "N118 1.10", "N118": "H120 1.02, H121 1.02, H119 1.02, H117 1.10", "H119": "N118 1.02"}, "bader_charges_e": {"Si81": 3.29, "O85": -1.6, "Cl116": -0.75, "H117": 0.55, "N118": -1.32, "H119": 0.55}, "gap_eV": {"r²SCAN+rVV10": 4.95, "HSE06-D3(BJ)": 5.75}, "dipole_e_Å": -0.47, "other_bonds_since_the_reactants": "O78–Si81 formed"}, {"state": "intermediate 1", "is": "a minimum", "energy_eV": -1.09, "lengths_Å": {"Si81–Cl116": 2.22, "N118–H117": 1.05, "O85–H119": 2.66, "Cl116–H117": 2.11, "N118–H119": 1.03, "Si81–O85": 1.78}, "bonded_neighbours_Å": {"Si81": "F112 1.63, F114 1.66, F111 1.68, O85 1.78, O78 1.95, Cl116 2.22", "O85": "Si61 1.60, Si81 1.78", "Cl116": "Si81 2.22", "H117": "N118 1.05", "N118": "H120 1.02, H121 1.03, H119 1.03, H117 1.05", "H119": "N118 1.03"}, "bader_charges_e": {"Si81": 3.25, "O85": -1.6, "Cl116": -0.76, "H117": 0.56, "N118": -1.32, "H119": 0.55}, "gap_eV": {"r²SCAN+rVV10": 6.02, "HSE06-D3(BJ)": 6.83}, "dipole_e_Å": -0.16, "other_bonds_since_the_reactants": "O78–Si81 formed"}, {"state": "intermediate 2", "is": "a minimum", "energy_eV": -1.06, "lengths_Å": {"Si81–Cl116": 2.2, "N118–H117": 1.02, "O85–H119": 2.79, "Cl116–H117": 3.77, "N118–H119": 1.03, "Si81–O85": 1.8}, "other_bonds_since_the_reactants": "O78–Si81 formed"}, {"state": "saddle 2", "is": "a saddle", "energy_eV": -0.5, "lengths_Å": {"Si81–Cl116": 2.06, "N118–H117": 1.02, "O85–H119": 1.08, "Cl116–H117": 3.06, "N118–H119": 1.5, "Si81–O85": 2.79}, "angles_deg": {"H117–Cl116–Si81": 90, "O85–Si81–Cl116": 95, "Cl116–H117–N118": 107, "H119–N118–H117": 111, "N118–H119–O85": 177, "Si81–O85–H119": 93}, "stiff_vibrations_per_cm": [1436, 1641, 1660, 1923, 3425, 3534, 3557], "bonded_neighbours_Å": {"Si81": "F112 1.57, F114 1.58, F111 1.61, Cl116 2.06, O78 2.22", "O85": "H119 1.08, Si61 1.62", "Cl116": "Si81 2.06", "H117": "N118 1.02", "N118": "H117 1.02, H120 1.02, H121 1.02", "H119": "O85 1.08"}, "bader_charges_e": {"Si81": 3.21, "O85": -1.49, "Cl116": -0.75, "H117": 0.46, "N118": -1.27, "H119": 0.64}, "gap_eV": {"r²SCAN+rVV10": 6.57, "HSE06-D3(BJ)": 7.52}, "dipole_e_Å": 0.01, "other_bonds_since_the_reactants": "O78–Si81 formed"}, {"state": "the path's end", "is": "a minimum", "energy_eV": -0.66, "lengths_Å": {"Si81–Cl116": 2.01, "N118–H117": 1.01, "O85–H119": 1.03, "Cl116–H117": 3.6, "N118–H119": 1.62, "Si81–O85": 3.34}, "stiff_vibrations_per_cm": [1336, 1641, 1667, 2552, 3422, 3525, 3557], "bonded_neighbours_Å": {"Si81": "F112 1.56, F114 1.56, F111 1.58, Cl116 2.01", "O85": "H119 1.03, Si61 1.62", "Cl116": "Si81 2.01", "H117": "N118 1.01", "N118": "H117 1.01, H120 1.02, H121 1.02", "H119": "O85 1.03"}, "bader_charges_e": {"Si81": 3.21, "O85": -1.48, "Cl116": -0.74, "H117": 0.45, "N118": -1.27, "H119": 0.65}, "gap_eV": {"r²SCAN+rVV10": 6.44, "HSE06-D3(BJ)": 7.31}, "dipole_e_Å": 0.41}, {"state": "the surface after the step", "is": "a minimum", "lengths_Å": {"O85–H119": 0.96}, "stiff_vibrations_per_cm": [3839], "bonded_neighbours_Å": {"O85": "H119 0.96, Si61 1.64", "H119": "O85 0.96"}, "bader_charges_e": {"O85": -1.45, "H119": 0.67}, "gap_eV": {"r²SCAN+rVV10": 6.57, "HSE06-D3(BJ)": 7.58}, "band_edges_from_the_vacuum_eV": {"r²SCAN+rVV10": {"highest_filled": -8.05, "lowest_empty": -1.48}, "HSE06-D3(BJ)": {"highest_filled": -8.97, "lowest_empty": -1.39}}, "dipole_e_Å": 0.04}, {"state": "the first leaving gas", "is": "a molecule of NH₃", "lengths_Å": {"N118–H117": 1.01}, "stiff_vibrations_per_cm": [1661, 1662, 3443, 3564, 3565], "bonded_neighbours_Å": {"H117": "N118 1.01", "N118": "H121 1.01, H120 1.01, H117 1.01"}, "bader_charges_e": {"H117": 0.39, "N118": -1.2}, "homo_lumo_gap_eV": {"r²SCAN+rVV10": 6.21, "HSE06-D3(BJ)": 6.76}}, {"state": "the second leaving gas", "is": "a molecule of SiClF₃", "lengths_Å": {"Si81–Cl116": 2.0}, "bonded_neighbours_Å": {"Si81": "F112 1.57, F114 1.57, F111 1.57, Cl116 2.00", "Cl116": "Si81 2.00"}, "bader_charges_e": {"Si81": 3.22, "Cl116": -0.74}, "homo_lumo_gap_eV": {"r²SCAN+rVV10": 8.68, "HSE06-D3(BJ)": 9.21}}]}, "structures": {"about": "Positions in Å of the reacting groups and the atoms that hold them, with the vacuum along +z. The minima and saddles are r²SCAN+rVV10's. The slab is periodic in its plane, so two bonded atoms may be printed a cell apart.", "the path's start": "Si61 7.45 14.21 11.80; O78 3.58 13.07 12.49; Si81 5.73 13.72 14.33; O85 6.37 13.67 12.89; F111 4.63 14.82 14.54; F112 6.88 14.09 15.38; F114 5.17 12.32 14.76; Cl116 7.99 19.19 15.85; H117 8.44 17.11 15.99; N118 8.84 16.19 15.69; H119 9.47 16.41 14.90; H120 9.37 15.75 16.43; H121 8.08 15.57 15.38", "saddle 1": "Si61 7.24 14.19 11.89; O78 3.72 12.67 12.39; Si81 4.66 13.36 13.74; O85 6.08 13.47 12.74; F111 3.31 13.17 14.73; F112 4.36 14.92 13.68; F114 5.35 12.13 14.52; Cl116 6.72 15.05 15.55; H117 7.66 13.49 15.26; N118 8.11 12.52 15.05; H119 8.26 12.47 14.04; H120 9.00 12.42 15.52; H121 7.45 11.79 15.32", "saddle 2": "Si61 7.49 14.09 11.86; O78 3.55 12.68 12.51; Si81 4.35 13.21 14.51; O85 6.62 13.17 12.87; F111 2.84 13.04 15.02; F112 4.43 14.61 13.79; F114 4.90 11.73 14.31; Cl116 5.39 13.68 16.23; H117 7.62 11.75 15.43; N118 8.16 12.20 14.70; H119 7.24 12.74 13.64; H120 8.70 12.95 15.13; H121 8.82 11.53 14.32", "the path's end": "Si61 7.50 14.07 11.83; O78 3.43 12.91 12.54; Si81 4.43 13.39 15.36; O85 6.61 13.17 12.85; F111 2.86 13.26 15.50; F112 4.74 14.66 14.52; F114 4.94 12.04 14.76; Cl116 5.23 13.60 17.19; H117 7.76 11.67 15.49; N118 8.19 12.20 14.74; H119 7.17 12.77 13.62; H120 8.76 12.93 15.17; H121 8.84 11.58 14.27"}, "notes_on_the_results": {"doubts": ["At the path's start Cl116–H117 parted already. No saddle was located for that, and one may lie higher."]}, "run_times": ["search for the lowest product with the learned potential PET-MAD and D3(BJ), 4 runs (113 to 121 atoms): 414 to 752 s each on 16 vCPUs (AMD EPYC).", "relaxations with the learned potential PET-MAD and D3(BJ) (115 atoms): 637 s on 8 vCPUs (AMD EPYC).", "search for the step's paths with the learned potential PET-MAD and D3(BJ) (121 atoms): 16,609 s on 16 vCPUs (AMD EPYC).", "starts for a second search with the learned potential PET-MAD and D3(BJ) (121 atoms): 444 s on 8 vCPUs (AMD EPYC).", "searches for saddles and their ends with a learned potential, and not DFT (121 atoms): 174 s on one shared H100.", "single points on a second search's paths with the learned potential PET-MAD and D3(BJ) (121 atoms): 369 s on 4 vCPUs (AMD EPYC).", "first guesses at the step's saddles with the learned potential PET-MAD and D3(BJ) (117 atoms): 327 s on 16 vCPUs (Intel Xeon).", "relaxations with a learned potential, and not DFT (112 atoms): 31 s on one shared H100.", "checks of the proposed structures with the learned potential PET-MAD and D3(BJ) (117 atoms): 55 s on 8 vCPUs (AMD EPYC).", "search for adsorbed complexes with the learned potential PET-MAD and D3(BJ), 2 runs (121 atoms): 846 to 1,200 s each on 16 vCPUs (AMD EPYC, Intel Xeon).", "single points of a molecule or a capped cluster in HSE06-D3(BJ), ωB97M-V, r²SCAN+rVV10, in a triple-zeta basis, in PySCF, 12 runs (2 to 21 atoms): 6 to 283 s each on 8 vCPUs (AMD EPYC).", "CCSD(T) of a molecule or a capped cluster in a triple-zeta basis, with MP2 in a quadruple-zeta one, in PySCF, 7 runs (15 to 21 atoms): 318 to 2,646 s each on 16 vCPUs (AMD EPYC, Intel Xeon).", "CCSD(T) of a molecule or a capped cluster in a triple-zeta basis, with MP2 in a quadruple-zeta one, in PySCF, 5 runs (2 to 12 atoms): 7 to 93 s each on 8 vCPUs (AMD EPYC)."]}